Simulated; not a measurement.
{"formula": "Cd4Se3S", "space_group": "Pmn2_1", "property": "Pockels effect", "method": {"name": "r²SCAN perturbation theory for χ⁽²⁾, the Raman tensors and the Born charges, and r²SCAN+rVV10 finite displacements for the vibrations at Γ, in a clamped cell at 0 K and at low optical frequency", "program": "The DFT code, with our own scripts for combining those by Veithen, Gonze and Ghosez's formula", "known_error": "In our tests on three crystals whose gaps in r²SCAN are under 1.5 eV, CdSe's r was 0.9 times the measured one, GaAs's 1.4 times, and CuCl's had the wrong sign."}, "notes": ["r is in Voigt's notation, with x, y and z along a, b and c. Symmetry gives the entries that aren't listed, and all change sign in the inverted crystal.", "Each largest value is over all polarisations of the light and directions of the field. The field's sense, which isn't given, is the one that makes r positive, and its parts' signs follow that.", "A field E changes the refractive index n by −n³rE/2.", "The remaining notes are on the crystal's structure and ground state.", "The gap in r²SCAN+rVV10 is typically 20 to 30% too narrow, by our tests."], "structure": {"cell": {"a": 8.544, "b": 7.399, "c": 6.966}, "sites": [["Cd", "2a", 0, 0.1551, 0], ["Cd", "2a", 0, 0.83, 0.4846], ["Cd", "4b", 0.2437, 0.6707, 0.0009], ["Se", "2a", 0, 0.1633, 0.6203], ["Se", "4b", 0.2491, 0.3324, 0.1211], ["S", "2a", 0, 0.8316, 0.1202]], "relaxed_in": "r²SCAN+rVV10", "starting_structure": "a calculated one from the Alexandria database"}, "values": {"largest_r_pm_per_V": 3.72, "largest_n3r_pm_per_V": 57.1, "largest_n3r_over_the_permittivity_along_the_field_pm_per_V": 5.83, "of_the_largest_r": {"light_polarised": "along c", "field": "along c", "electrons_part_pm_per_V": 2.62, "ions_part_pm_per_V": 1.09, "clamped_permittivity_along_the_field": 9.78, "vibrations_that_give_most": [{"frequency_cm-1": 167, "part_pm_per_V": 0.84, "kinetic_energy": "66% on Se and 34% on Cd"}, {"frequency_cm-1": 270, "part_pm_per_V": 0.15, "kinetic_energy": "87% on S"}]}, "r_pm_per_V": {"r33": 3.72, "r23": -1.82, "r13": -1.78, "r51": -1.73, "r42": -1.73}, "electrons_parts_pm_per_V": {"r33": 2.62, "r23": -1.26, "r13": -1.25, "r51": -1.23, "r42": -1.24}, "ions_parts_pm_per_V": {"r33": 1.09, "r23": -0.55, "r13": -0.53, "r51": -0.5, "r42": -0.49}, "refractive_indices_for_light_polarised": {"along a": 2.467, "along b": 2.465, "along c": 2.486}}, "measured": ["Measured on CdSe0.75S0.25 (alloy, P63mc): refractive index 2.38 (film, transmission)."], "ground_state": {"method": "r²SCAN+rVV10", "program": "dft", "energy_above_hull_meV_per_atom": 2, "magnetic_order": "none"}, "notes_on_the_results": {"notes": ["The electrons' response keeps r²SCAN's own gap, which is about 1.3 eV on its k-mesh, though a mesh can miss the band edges. The cell is clamped, as above its acoustic resonances, so the part that a piezoelectric strain adds is left out.", "The product n³r is largest for about the same light and field as r.", "The ratio of n³r to the clamped permittivity along the field is largest for about the same light and field as r."]}, "run_times": {"this_property": ["r²SCAN DFPT Raman tensors and χ⁽²⁾ with their ground state (16 atoms, 36 k-points, 294-point k-mesh for the density and further k-points of its own for the field's response): 25 min on 16 vCPUs (AMD EPYC).", "r²SCAN+rVV10 finite-difference Γ-point phonons with their ground state (16 atoms, 54 k-points): 14 s on one H100 GPU.", "r²SCAN DFPT permittivity and Born charges with their ground state (16 atoms, 54 k-points, 250-point k-mesh for the density and further k-points of its own for the field's response): 12 s on one H100 GPU.", "Together these used 6.7 vCPU-hours and 26 s of an H100."]}}